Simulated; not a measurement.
{"formula": "Cs3Ca2PaTe6", "space_group": "C2/m", "property": "refractive index and optical absorption", "method": {"name": "r²SCAN+rVV10 by independent particles, moved to HSE06's gap, without excitons, local fields, phonons or spin–orbit coupling", "program": "dft", "known_error": "In our tests on 54 crystals with direct gaps over 1.2 eV, it missed the refractive index measured below the gap by 3% on average, while Abbe numbers were about a quarter too high, and absorption near the edge was often only half the measured."}, "notes": ["If p, d or f levels of Pa and Te form a band edge, spin–orbit coupling mixes them, which can brighten a weak or forbidden transition, though not one that parity forbids, and can shrink the spread between polarisations. r²SCAN+rVV10 misplaces the f levels of Pa, so the transitions from or to them are unreliable.", "The onsets share the error of HSE06's gap. In our three tests on gaps that end in an empty f level, HSE06 without spin–orbit coupling lay 0 to 1.1 eV above the measured optical gap.", "Coordinates of k are in the reciprocal axes of the conventional cell.", "The remaining notes are on the crystal's structure and ground state.", "Few compounds of Pa have been made, so a missing competing phase is likelier than usual.", "The gap in r²SCAN+rVV10 is typically 20 to 30% too narrow, by our tests.", "With spin–orbit coupling a gap in r²SCAN+rVV10 is usually too narrow, so it needn't be nearer the real one than the gap without."], "caution": "Some of these results are doubtful; see the notes after them.", "structure": {"cell": {"a": 7.929, "b": 13.712, "c": 9.206, "beta": 106.54}, "sites": [["Cs", "2a", 0, 0, 0], ["Cs", "4g", 0, 0.3256, 0], ["Ca", "4h", 0, 0.1656, 0.5], ["Pa", "2d", 0, 0.5, 0.5], ["Te", "4i", 0.2499, 0, 0.6952], ["Te", "8j", 0.2217, 0.3417, 0.691]], "relaxed_in": "r²SCAN+rVV10", "starting_structure": "a calculated one from the Alexandria database"}, "values": {"refractive_index_at_long_wavelengths": 2.34, "electronic_permittivity": 5.49, "refractive_index_at_589_nm": 2.6, "refractive_index_at_589_nm_by_polarisation": {"perpendicular to the ab plane": 2.51, "along a": 2.64, "along b": 2.64}, "birefringence_at_long_wavelengths": 0.062, "birefringence_at_589_nm": 0.131, "abbe_number": null, "onset_of_direct_absorption_at_1_per_μm_eV": 2.47, "onset_above_band_gap_eV": 0.1, "onset_of_direct_absorption_at_10_per_μm_eV": 2.7, "direct_absorption_at_589_nm_per_μm": 0, "efficiency_of_an_ideal_solar_cell_0.5_μm_thick_by_direct_absorption_percent": 11.7}, "ground_state": {"method": "r²SCAN+rVV10", "program": "dft", "energy_above_hull_meV_per_atom": 0, "magnetic_order": "none"}, "notes_on_the_results": {"notes": ["Every transition is moved up by 0.87 eV, which makes the least direct gap 2.41 eV, as in HSE06. The band gap in HSE06 is 2.37 eV, and without phonons nothing is absorbed between the two.", "The transition across r²SCAN+rVV10's least direct gap, at a point near k = (0.11, 1, 0.39), is weak: its Kane energy 2|p|²/m is 0.02 eV, as a mean over polarisations. The first transition at that point whose mean Kane energy is 1 eV or more lies 2.09 eV higher.", "Some polarisation reaches 1 per μm at 2.45 eV, and at 2.66 eV all of them do, a spread of 0.21 eV. The first polarisation lies along b and the last along c, 90° apart. In between, the strongest absorption falls back to 1.1 per μm, at 2.59 eV.", "Up to 9 eV, the mean ε₂, smoothed by 0.1 eV, has peaks of 5.3 at 3.0 eV, 6.6 at 4.4 eV, 7.1 at 6.4 eV and 7.9 at 7.2 eV.", "The mean index rises by 0.3752 from 656 to 486 nm, for an Abbe number of 4.3, which doesn't count, since the crystal absorbs at or near those wavelengths.", "Sunlight (AM1.5G) offers 7.9 mA/cm² above the band gap of 2.37 eV, of which a film 500 nm thick on a mirror, with no reflection at its front, absorbs 6.2. With only the radiative loss of a perfect absorber with that gap, a film's efficiency would be 11.7%.", "Spin–orbit coupling, which is left out, narrows the least direct gap by 0.32 eV, and may move the onsets by as much. The absorption at 589 nm could then be much stronger. A solar cell's efficiency could be far from this one."]}, "run_times": {"this_property": ["HSE06 single point with band energies (12 atoms, 3×3×3 k-mesh, bands at 8 k-points): 5.5 min on 16 vCPUs (Intel Xeon).", "r²SCAN+rVV10 single point with independent-particle optics (12 atoms, 36 k-points, 180 bands, k·p interpolation between the k-points): 7.8 min on 4 vCPUs (Intel Xeon).", "r²SCAN+rVV10 single point with independent-particle optics (12 atoms, 36 k-points, 1 k-point for the optics, 49 empty bands): 78 s on 4 vCPUs (Intel Xeon).", "Together these used 2.1 vCPU-hours."]}}